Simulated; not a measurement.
{"film": "amorphous In–Y oxide (In:Y = 5:1)", "defect": "one added H", "series": "Added H atoms in amorphous In–Y oxide (In:Y = 5:1), from site to site", "method": "Plane-wave PAW DFT in our DFT code, at the one k-point (¼, ¼, ¼) and at the film's own fixed lattice. r²SCAN found the structures, with the middle of a smooth cutoff at 330 eV in the searches and then at 540 eV. HSE06, DD-PBE0 and HISS are single points at those structures, at 510 eV. DD-PBE0 has 1/ε∞ = 0.248 of exact exchange, by the film's calculated ε∞, and HISS is a double range-separated hybrid. An even number of electrons was relaxed without spin, and then tested for a lower magnetic state in r²SCAN, but in the hybrids only at saddles with a narrow gap. \"HSE06, relaxed\" is no single point, but has each structure converged again in HSE06. At each charge DFT relaxed starting structures about the site, and for a full shell that stayed there a learned potential proposed more. The lowest form at the site was taken, which needn't be the lowest in the cell. Where hops were searched, it then settled, step by step, into any lower minimum that it reaches with its electrons kept, either over less than 0.2 eV or, if that minimum is no hop away, by a way no higher than its lowest hop. Values are for the settled form unless they say otherwise. H was searched throughout one sphere, of radius 3.5 Å about an O, so its forms lie at different places. At +1 it's a hydroxyl. At −1 it was searched as H⁻ on metal, and separately as a hydroxyl beside two electrons that metals trap within 4.2 Å of the H, and a level takes the lower of those in each method unless it says otherwise. That second search mostly began by drawing two metals together as the O between them made way, or by making room for a lone pair on any Sn, Sb or Ge. It had no learned potential, hops or settling, so how fast its form arises is unknown, and charge 0 wasn't started from it. A hop moves an O or H by over 1.5 Å to another site, or changes what an H is bonded to. It keeps any trapped electrons at every minimum and saddle on its way, and in r²SCAN has a barrier back of at least 0.15 eV. Its barrier is r²SCAN's highest saddle over the start, with no zero-point energy or correction for images. Where it has several, those within 0.1 eV of that one were tested too, and some lower ones, as where its prefactor is large. Its rate adds the waiting time over any of them that lengthens the wait by a quarter or more in some method. An untested one may still be the slowest. A rate is along that one way, and counts no time in any minimum but the start. A hop's end may fall further. A single hop may be undone, so these aren't the activation energies of diffusion. Climbing-image nudged elastic bands (NEBs) ran towards the likeliest neighbouring minima. A saddle was sought at each hump, and any that converged was relaxed down both sides, until saddles, or NEBs with no hump, joined the two ends, or a few rounds had run. The lowest hops found are given, with each sort of end in turn. Rates are from harmonic transition-state theory with quantum modes and no thermal expansion, times Skodje and Truhlar's tunnelling factor for a parabolic barrier. A prefactor is one saddle's rate divided by exp(−barrier/kT), so it includes the zero-point energy, which the barrier leaves out. Every method's rate has r²SCAN's prefactor, in which any other mode within 15 cm⁻¹ of zero counts as 15. The modes are the whole cell's, at the lower cutoff. Structures and charges are r²SCAN's. A metal counts as bonded to O and to H within 2.65 and 2.45 Å for In and 2.95 and 2.7 Å for Y. A bond to O is broken or made if it passes that by 0.15 Å on both sides. Coordinates are in Å from the O, the vacant site, the H or the middle of two H.", "film's_making": "The film is modelled by 6 cubic and periodic cells of 150 atoms, with no surface and no hydrogen of their own. They're fully oxidised (In at +3, Y at +3), so no cation dopes them, and they have no carriers. A learned potential cooled each from a melt, at 30 K/ps from 1,900 to 700 K, at no pressure. Its cations began mixed at random, and cells so small can't show whether they would separate. 2 more of this film's cells were dropped for beginning to crystallise. r²SCAN relaxed the cells to zero pressure, though a cube keeps a shear stress, mostly of 1 to 2 GPa, and aged them: it put a vacancy (neutral, and +2) or a proton at each O, or a hydride beside each metal atom, relaxed, undid that and relaxed again, and kept forms that were over 0.04 eV lower with no O–O or metal–metal bond. A wider search can still find lower ones. A sputtered or ALD film isn't made so, and its structure may differ.", "known_errors": "A random sample of defects was repeated, across some tens of amorphous oxides of In or Sn with various other cations. At the same structures, 55 r²SCAN barriers differed in VASP by 0.04 eV (root mean square; 5% of their mean). Against the RPA at the same structures, 227 barriers differed by 14% of their mean in r²SCAN, 8% in HSE06, 7% in DD-PBE0 and 18% in HISS (root mean squares). On average r²SCAN's were 7% lower, and HISS's 7% higher. The following tests are of the same methods in amorphous In–Ga–Zn oxides, and not in this film. At 34 sites r²SCAN's search was repeated with twice the effort and another seed. Of their 50 lowest barriers, 37 stayed within 0.05 eV. The rest moved by a median of 24%, and three several-fold, mostly as the defect began in another form. At the full cutoff and with opposite finite differences, 12 hops' r²SCAN prefactors moved by 0.08 of a decade (root mean square; 20%), but the harmonic approximation itself wasn't tested. Converged again in cells eight times as large, in r²SCAN at the lower cutoff, 61 barriers moved by 0.10 eV (root mean square; 12% of their mean), and most where the defect rearranges the film widely. Nine more had saddles whose filled level lay over r²SCAN's conduction edge or within 0.3 eV of it, and at least four of those ionised. Even with their electrons kept at the defect, the nine fell by 25% on average (17% in HSE06 at those structures), and two by over 75%. ", "lab_check": "Nothing that this method gives for defects in this film has been checked against measurements. Against six measured amorphous oxides with Sn or Mg, HSE06's gaps were on average 31% too narrow, and HISS's and DD-PBE0's 12 and 15% off (root mean squares). What follows is of the same method in oxides of In, Ga and Zn alone. We found no measurement of single hops in a film, or of H⁻'s, so only H⁺'s long-range diffusion was tested. For H⁺ in crystalline In₂O₃, HSE06's diffusivity at 450 °C was 6 times the measured one, within our bar of 30 times, but its activation energy was 44% (0.21 eV) too high, which misses our bar of 25%. In amorphous InGaZnO₄, HSE06's diffusivity (a geometric mean of eight cells) was off from four measured ones by a factor of 12 (from the logarithms' root mean square), within the bar of 30, being about 12 times too low at 100 °C and 19 times too high at 400. Its activation energy was 54% (0.44 eV) over the slope through those four, which misses the bar of 25%, and the other methods' were 46 to 68% over. The search was widened after the first comparison, in which HSE06 had a factor of 14 and 61%. The four are from one study, by way of a later paper's figure, of films rich in H whose ratio we took to be 1:1:1, and don't lie on one line: deuterium's slope up to 200 °C is 0.89 eV, and H's from 300 °C is 1.29. In crystalline ZnO, where we set no bar as measured slopes disagree, HSE06's diffusivity at 300 °C was about 85 times two measured ones, which traps may lower. Models of films' anneals and transistors' drift that were built on like calculations have missed their tests against measurements.", "cell": {"atoms": "In50 Y10 O90", "side_Å": 12.64, "film's_density_g/cm³": 6.63}, "site": "cell 2, site 68, an O that was chosen at random, apart from its cell's others", "charges": [{"charge": "+1", "start": {"hydrogen_is": "a hydroxyl", "hydrogen": [{"nearest_O_Å": 0.991, "next_O_Å": 1.77, "between_those_O_Å": 2.74, "nearest_O's_metals": "In at 2.20 Å (6 O), In at 2.30 Å (6 O), Y at 2.47 Å (6 O)", "Bader_charge_e": 0.59}]}, "search": "18 relaxations at neighbouring places, 29 NEBs and 37 saddles", "hops": [{"hop": "the proton moves to another O", "saddles_on_the_way": 1, "H_moves_Å": [2.29], "film's_change": {"furthest_move": "O by 0.38 Å"}, "saddle": {"its_unstable_mode_moves_most": "H", "hydrogen": [{"nearest_O_Å": 1.229, "next_O_Å": 1.27, "between_those_O_Å": 2.47, "nearest_O's_metals": "In at 2.23 Å (6 O), In at 2.24 Å (6 O), Y at 2.40 Å (7 O)", "Bader_charge_e": 0.58}], "atoms_within_3.5_Å_of_the_moving_H_xyz": "H 0.00 0.00 0.00; O 1.19 -0.28 0.11; O -1.15 0.23 -0.49; Y 0.46 -0.46 -2.16; In 1.35 0.44 2.22; In -2.16 -1.29 0.78; O -0.40 -0.90 2.55; O 0.70 2.28 1.46; In 1.01 2.63 -0.67; O -0.77 -2.80 0.49; O 1.38 1.49 -2.42; In 2.67 -1.89 -0.40; In -2.47 2.13 -0.79; O 1.23 -2.62 -1.74", "imaginary_wavenumber_cm⁻¹": 1171}, "end": {"hydrogen_is": "a hydroxyl", "hydrogen": [{"nearest_O_Å": 0.981, "next_O_Å": 2.03, "between_those_O_Å": 2.98, "nearest_O's_metals": "In at 2.32 Å (5 O), In at 2.38 Å (6 O), Y at 2.49 Å (6 O)", "Bader_charge_e": 0.58}]}, "end_over_the_start_eV": {"r²SCAN": -0.12, "HSE06": -0.07, "DD-PBE0": -0.07, "HISS": -0.05, "HSE06, relaxed": -0.08}, "barrier_eV": {"r²SCAN": 0.55, "HSE06": 0.62, "DD-PBE0": 0.63, "HISS": 0.76, "HSE06, relaxed": 0.61}, "barrier's_range_across_methods": {"eV": 0.22, "percent_of_their_mean": 34}, "zero-point_change_eV": -0.16, "rates": {"100 °C": {"prefactor_THz": 8500.0, "log10_of_the_rate_per_second": {"r²SCAN": 8.5, "HSE06": 7.5, "DD-PBE0": 7.5, "HISS": 5.6, "HSE06, relaxed": 7.7}, "range_in_decades": 2.9, "H's_rate_over_D's": 6.4}, "250 °C": {"prefactor_THz": 1600.0, "log10_of_the_rate_per_second": {"r²SCAN": 9.9, "HSE06": 9.2, "DD-PBE0": 9.2, "HISS": 7.9, "HSE06, relaxed": 9.3}, "range_in_decades": 2.1, "H's_rate_over_D's": 3.3}, "400 °C": {"prefactor_THz": 780.0, "log10_of_the_rate_per_second": {"r²SCAN": 10.8, "HSE06": 10.2, "DD-PBE0": 10.2, "HISS": 9.2, "HSE06, relaxed": 10.3}, "range_in_decades": 1.6, "H's_rate_over_D's": 2.5}}}, {"hop": "the proton moves to another O", "saddles_on_the_way": 2, "at_the_highest": "H turns on its O", "H_moves_Å": [2.98], "film's_change": {"furthest_move": "O by 0.48 Å", "bonds_broken": "1 In–O"}, "saddle": {"its_unstable_mode_moves_most": "H", "hydrogen": [{"nearest_O_Å": 0.971, "next_O_Å": 1.95, "between_those_O_Å": 2.77, "nearest_O's_metals": "In at 2.22 Å (6 O), In at 2.33 Å (6 O), Y at 2.47 Å (6 O)", "Bader_charge_e": 0.56}], "atoms_within_3.5_Å_of_the_moving_H_xyz": "H 0.00 0.00 0.00; O 0.43 -0.87 0.03; O -0.31 1.56 1.14; In 0.51 -0.04 2.21; In 0.07 2.28 -0.91; Y -0.70 -0.95 -2.16; O -2.41 -0.21 -0.91; O 0.42 0.94 -2.50; O 2.09 2.07 -0.36; In 1.86 -2.41 -0.67; O -1.10 -1.40 2.64; O -1.66 -3.06 0.26", "imaginary_wavenumber_cm⁻¹": 427}, "end": {"hydrogen_is": "a hydroxyl", "hydrogen": [{"nearest_O_Å": 1.009, "next_O_Å": 1.69, "between_those_O_Å": 2.67, "nearest_O's_metals": "In at 2.23 Å (5 O), In at 2.24 Å (5 O), Y at 2.32 Å (6 O)", "Bader_charge_e": 0.59}]}, "end_over_the_start_eV": {"r²SCAN": 0.39, "HSE06": 0.39, "DD-PBE0": 0.39, "HISS": 0.42, "HSE06, relaxed": 0.38}, "barrier_eV": {"r²SCAN": 0.63, "HSE06": 0.62, "DD-PBE0": 0.62, "HISS": 0.59, "HSE06, relaxed": 0.62}, "barrier's_range_across_methods": {"eV": 0.04, "percent_of_their_mean": 6}, "zero-point_change_eV": -0.05, "other_saddles_that_slow_it": [{"over_r²SCAN's_highest_eV": {"r²SCAN": -0.15, "HSE06": -0.13, "DD-PBE0": -0.13, "HISS": -0.02}, "imaginary_wavenumber_cm⁻¹": 896, "zero-point_change_eV": -0.13, "prefactor_THz": {"100 °C": 590.0, "250 °C": 230.0, "400 °C": 140.0}}], "rates": {"100 °C": {"prefactor_THz": 86.0, "log10_of_the_rate_per_second": {"r²SCAN": 5.5, "HSE06": 5.6, "DD-PBE0": 5.6, "HISS": 6.0, "HSE06, relaxed": 5.5}, "range_in_decades": 0.5, "H's_rate_over_D's": 1.5}, "250 °C": {"prefactor_THz": 75.0, "log10_of_the_rate_per_second": {"r²SCAN": 7.8, "HSE06": 7.9, "DD-PBE0": 7.9, "HISS": 8.1, "HSE06, relaxed": 7.9}, "range_in_decades": 0.3, "H's_rate_over_D's": 1.4}, "400 °C": {"prefactor_THz": 73.0, "log10_of_the_rate_per_second": {"r²SCAN": 9.2, "HSE06": 9.2, "DD-PBE0": 9.2, "HISS": 9.3, "HSE06, relaxed": 9.2}, "range_in_decades": 0.2, "H's_rate_over_D's": 1.4}}, "notes": ["Its rates, and H's over D's (in r²SCAN), count the other saddle given too, while the barrier and the prefactor beside them are those of r²SCAN's highest alone. A height over it is from single points at both saddles, as the search left them, with spin tested only at a narrow gap. Relaxed HSE06 takes HSE06's."]}, {"hop": "the proton moves to another O", "saddles_on_the_way": 2, "H_moves_Å": [3.67], "film's_change": {"furthest_move": "Y by 0.58 Å", "move_over_0.5_Å": "1 Y", "bonds_made": "1 In–O and 1 Y–O"}, "saddle": {"its_unstable_mode_moves_most": "H", "hydrogen": [{"nearest_O_Å": 1.208, "next_O_Å": 1.24, "between_those_O_Å": 2.41, "nearest_O's_metals": "In at 2.12 Å (5 O), Y at 2.29 Å (7 O), Y at 2.73 Å (7 O)", "Bader_charge_e": 0.57}], "atoms_within_3.5_Å_of_the_moving_H_xyz": "H 0.00 0.00 0.00; O -0.21 0.59 -1.03; O -0.08 -0.83 0.91; Y -1.63 -1.20 -0.92; In -0.65 2.30 0.13; O 1.40 2.11 0.59; Y 2.50 0.50 -0.75; In 1.20 -2.42 0.27; In -0.20 -0.03 2.95; O 1.86 -1.58 -1.68; O -0.98 1.76 2.19; O 2.80 -1.07 1.04; O -3.32 -0.25 0.09; O -0.35 -3.19 -0.94", "imaginary_wavenumber_cm⁻¹": 840}, "end": {"hydrogen_is": "a hydroxyl", "hydrogen": [{"nearest_O_Å": 0.969, "next_O_Å": 2.36, "between_those_O_Å": 3.07, "nearest_O's_metals": "In at 2.21 Å (5 O), Y at 2.39 Å (7 O), Y at 2.67 Å (8 O)", "Bader_charge_e": 0.51}]}, "end_over_the_start_eV": {"r²SCAN": 0.35, "HSE06": 0.43, "DD-PBE0": 0.43, "HISS": 0.55}, "barrier_eV": {"r²SCAN": 0.63, "HSE06": 0.67, "DD-PBE0": 0.67, "HISS": 0.74, "HSE06, relaxed": 0.67}, "barrier's_range_across_methods": {"eV": 0.11, "percent_of_their_mean": 17}, "zero-point_change_eV": -0.12, "other_saddles_that_slow_it": [{"over_r²SCAN's_highest_eV": {"r²SCAN": 0.0, "HSE06": -0.05, "DD-PBE0": -0.05, "HISS": -0.15}, "imaginary_wavenumber_cm⁻¹": 427, "zero-point_change_eV": -0.05, "prefactor_THz": {"100 °C": 86.0, "250 °C": 75.0, "400 °C": 73.0}}], "rates": {"100 °C": {"prefactor_THz": 620.0, "log10_of_the_rate_per_second": {"r²SCAN": 5.4, "HSE06": 5.4, "DD-PBE0": 5.3, "HISS": 4.7, "HSE06, relaxed": 5.3}, "range_in_decades": 0.7, "H's_rate_over_D's": 1.9}, "250 °C": {"prefactor_THz": 190.0, "log10_of_the_rate_per_second": {"r²SCAN": 7.7, "HSE06": 7.6, "DD-PBE0": 7.6, "HISS": 7.1, "HSE06, relaxed": 7.6}, "range_in_decades": 0.6, "H's_rate_over_D's": 1.8}, "400 °C": {"prefactor_THz": 110.0, "log10_of_the_rate_per_second": {"r²SCAN": 8.9, "HSE06": 8.8, "DD-PBE0": 8.8, "HISS": 8.4, "HSE06, relaxed": 8.8}, "range_in_decades": 0.5, "H's_rate_over_D's": 1.7}}, "notes": ["At the end, relaxing in HSE06 led to another structure, with a move of 0.5 Å, so that has no value.", "Its rates, and H's over D's (in r²SCAN), count the other saddle given too, while the barrier and the prefactor beside them are those of r²SCAN's highest alone. A height over it is from single points at both saddles, as the search left them, with spin tested only at a narrow gap. Relaxed HSE06 takes HSE06's."]}]}, {"charge": "−1", "start": {"hydrogen_is": "H on metal", "hydrogen": [{"nearest_O_Å": 2.226, "its_metals": "In at 1.82 Å (5 O), In at 1.90 Å (5 O)", "Bader_charge_e": -0.43}]}, "search": "22 relaxations at neighbouring places, 11 NEBs and 14 saddles", "ionising": "It can give electrons to the conduction band, as it becomes a hydroxyl. In r²SCAN the lowest such way found has its top 0.54 eV over the start. That is only an upper bound, and has no rate, since the band lies well over its true edge at this k-point. That way is lower than any hop that was found at this charge, so in r²SCAN it would probably ionise first.", "hops": [{"hop": "H moves among the metals", "saddles_on_the_way": 1, "H_moves_Å": [4.64], "film's_change": {"furthest_move": "O by 1.04 Å", "move_over_0.5_Å": "3 O and 1 In", "bonds_broken": "5 In–O and 1 Y–O", "bonds_made": "2 In–O and 2 Y–O"}, "saddle": {"its_unstable_mode_moves_most": "H", "hydrogen": [{"nearest_O_Å": 1.995, "its_metals": "In at 1.69 Å (3 O)", "Bader_charge_e": -0.28}], "atoms_within_3.5_Å_of_the_moving_H_xyz": "H 0.00 0.00 0.00; In 0.29 -1.43 -0.86; O -1.43 1.34 0.38; O 0.21 -1.55 1.82; O 0.83 0.24 -2.24; In -1.40 -0.11 2.11; Y -1.22 1.56 -1.98; Y 0.04 2.78 1.09; O 2.09 2.19 0.35; O -2.80 -0.98 0.77; In 2.56 1.02 -1.38; O 0.22 1.21 2.88; O 3.16 -0.68 -0.36; O -1.31 -2.49 -1.74; In 1.53 -0.58 3.02; O 1.37 -3.15 -0.65", "imaginary_wavenumber_cm⁻¹": 293}, "end": {"hydrogen_is": "H on metal", "hydrogen": [{"nearest_O_Å": 2.523, "its_metals": "In at 1.80 Å (4 O), In at 1.89 Å (5 O), Y at 2.50 Å (7 O)", "Bader_charge_e": -0.46}]}, "end_over_the_start_eV": {"r²SCAN": 0.49, "HSE06": 0.47, "DD-PBE0": 0.48, "HISS": 0.52, "HSE06, relaxed": 0.43}, "barrier_eV": {"r²SCAN": 1.34, "HSE06": 1.34, "DD-PBE0": 1.35, "HISS": 1.49, "HSE06, relaxed": 1.32}, "barrier's_range_across_methods": {"eV": 0.16, "percent_of_their_mean": 12}, "zero-point_change_eV": -0.04, "rates": {"100 °C": {"prefactor_THz": 100.0, "log10_of_the_rate_per_second": {"r²SCAN": -4.1, "HSE06": -4.1, "DD-PBE0": -4.2, "HISS": -6.1, "HSE06, relaxed": -3.9}, "range_in_decades": 2.2, "H's_rate_over_D's": 1.4}, "250 °C": {"prefactor_THz": 92.0, "log10_of_the_rate_per_second": {"r²SCAN": 1.0, "HSE06": 1.0, "DD-PBE0": 1.0, "HISS": -0.4, "HSE06, relaxed": 1.2}, "range_in_decades": 1.6, "H's_rate_over_D's": 1.3}, "400 °C": {"prefactor_THz": 89.0, "log10_of_the_rate_per_second": {"r²SCAN": 3.9, "HSE06": 3.9, "DD-PBE0": 3.9, "HISS": 2.8, "HSE06, relaxed": 4.0}, "range_in_decades": 1.2, "H's_rate_over_D's": 1.3}}}, {"hop": "H moves among the metals", "saddles_on_the_way": 1, "H_moves_Å": [3.74], "film's_change": {"furthest_move": "O by 0.85 Å", "move_over_0.5_Å": "4 O and 1 In", "bonds_broken": "3 In–O and 1 Y–O", "bonds_made": "3 In–O"}, "saddle": {"its_unstable_mode_moves_most": "H", "hydrogen": [{"nearest_O_Å": 2.258, "its_metals": "In at 1.97 Å (6 O), Y at 2.17 Å (6 O)", "Bader_charge_e": -0.51}], "atoms_within_3.5_Å_of_the_moving_H_xyz": "H 0.00 0.00 0.00; In 1.45 -0.98 -0.91; Y -1.76 0.48 -1.18; O -1.78 -1.18 0.73; O 1.29 -1.65 1.14; O 0.15 0.28 -2.38; O 2.24 0.84 -0.22; O -0.61 2.54 -0.97; In -0.36 -2.81 0.80; Y 1.92 1.06 1.99; In 1.26 2.04 -2.00; In -1.40 -0.64 2.73; O -0.02 2.38 2.11; O 0.52 -0.07 3.44", "imaginary_wavenumber_cm⁻¹": 190}, "end": {"hydrogen_is": "H on metal", "hydrogen": [{"nearest_O_Å": 2.311, "its_metals": "In at 1.82 Å (4 O), Y at 2.52 Å (6 O), Y at 2.68 Å (6 O)", "Bader_charge_e": -0.48}]}, "end_over_the_start_eV": {"r²SCAN": 0.48, "HSE06": 0.47, "DD-PBE0": 0.48, "HISS": 0.52, "HSE06, relaxed": 0.46}, "barrier_eV": {"r²SCAN": 1.55, "HSE06": 1.6, "DD-PBE0": 1.61, "HISS": 1.76, "HSE06, relaxed": 1.6}, "barrier's_range_across_methods": {"eV": 0.21, "percent_of_their_mean": 13}, "zero-point_change_eV": -0.05, "rates": {"100 °C": {"prefactor_THz": 39.0, "log10_of_the_rate_per_second": {"r²SCAN": -7.3, "HSE06": -8.1, "DD-PBE0": -8.1, "HISS": -10.1, "HSE06, relaxed": -8.0}, "range_in_decades": 2.8, "H's_rate_over_D's": 1.4}, "250 °C": {"prefactor_THz": 31.0, "log10_of_the_rate_per_second": {"r²SCAN": -1.4, "HSE06": -2.0, "DD-PBE0": -2.0, "HISS": -3.4, "HSE06, relaxed": -1.9}, "range_in_decades": 2.0, "H's_rate_over_D's": 1.3}, "400 °C": {"prefactor_THz": 27.0, "log10_of_the_rate_per_second": {"r²SCAN": 1.9, "HSE06": 1.4, "DD-PBE0": 1.4, "HISS": 0.3, "HSE06, relaxed": 1.5}, "range_in_decades": 1.6, "H's_rate_over_D's": 1.2}}}]}], "note_on_the_runs": "A run of rough relaxations has up to four, with the time of all and the steps of the longest.", "run_times": ["rough r²SCAN relaxations of a search, in our DFT code, 11 runs (151 atoms): 164 to 1,150 s each on 4 vCPUs (AMD EPYC, Intel Xeon).", "rough r²SCAN bands, with their saddles and descents, in our DFT code, 40 runs (151 atoms): 196 to 5,714 s each on 4 vCPUs (AMD EPYC, Intel Xeon).", "r²SCAN saddle search and single point, in our DFT code, 6 runs (151 atoms): 335 to 810 s each on 8 vCPUs (AMD EPYC, Intel Xeon).", "single points in HSE06, DD-PBE0, HISS, with the search for lower states, in our DFT code, 10 runs (151 atoms): 600 to 1,041 s each on 16 vCPUs (AMD EPYC, Intel Xeon).", "HSE06 saddle search and single point, in our DFT code, 5 runs (151 atoms): 559 to 1,007 s each on 16 vCPUs (AMD EPYC, Intel Xeon).", "r²SCAN relaxation and single point, in our DFT code, 5 runs (151 atoms): 565 to 1,036 s each on 8 vCPUs (Intel Xeon).", "HSE06 relaxation and single point, in our DFT code, 5 runs (151 atoms): 321 to 743 s each on 16 vCPUs (AMD EPYC, Intel Xeon).", "the whole cell's rough r²SCAN force constants, by finite differences, in our DFT code, 8 runs (151 atoms): 155 to 197 s each on one H100.", "single points in r²SCAN, HSE06, DD-PBE0, HISS, with the search for lower states, in our DFT code, 3 runs (151 atoms): 44 to 59 s each on one H100."]}